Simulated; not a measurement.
{"formula": "YPu2I6", "space_group": "C2/m", "property": "magnetic ground state among collinear orders", "method": {"name": "r²SCAN+rVV10", "program": "dft", "known_error": "On compounds of Ce, Yb and the actinides in our tests, it told rightly whether a magnet has a net moment or is an antiferromagnet in 29 of 41, and gave moments to 30 of 43 that have no magnetic order."}, "notes": ["The moments are spins alone, and a site's is that within a sphere whose radius is about 0.4 of its atom's shortest bond.", "The values with spin–orbit coupling rest on a further run, with no atom moved and the spins started along c. All the others leave it out. A small change in an actinide's spin doesn't show that the coupling matters little.", "The polarisation is averaged over about 0.1 eV.", "A partly filled 5f shell has several states in r²SCAN, and a calculation can end in one that is up to 0.1 eV per atom above the lowest, with another gap and another ranking of the magnetic orders. In our tests, r²SCAN's volumes for metals with moments on plutonium ran from 6% too small to 10% too large.", "The moments on plutonium are the spins alone, without the orbital moment, which opposes the spin and is usually as large or larger. The real moments on plutonium, and their order, may be quite different, and in many such metals they vanish. With five 5f electrons plutonium's real moment is about 1 μB at most, and with six it is zero, so a larger spin here doesn't mean a larger real moment.", "DFT can miss strong correlation in the 5f bands of plutonium, so the real states at the Fermi level may be quite different.", "Without a U, r²SCAN+rVV10 can turn an insulating oxide or halide with moments into a metal.", "r²SCAN+rVV10 can give a metal moments that are too large, or that the real one lacks, and can choose the wrong order."], "caution": "Some of these results are doubtful; see the notes after them.", "structure": {"cell": {"a": 16.702, "b": 4.134, "c": 10.455, "beta": 109.19}, "sites": [["Y", "2a", 0, 0, 0], ["Pu", "4i", 0.317, 0, 0.6399], ["I", "4i", 0.0272, 0, 0.3024], ["I", "4i", 0.3227, 0, 0.3407], ["I", "4i", 0.3595, 0, 0.9705]], "relaxed_in": "r²SCAN+rVV10", "starting_structure": "a calculated one from the Alexandria database"}, "values": {"magnetic_order": "ferromagnetic", "kind_of_order_is_decided_in_this_method": false, "net_moment_μB_per_formula_unit": 12.5, "magnetisation_T": 0.43, "site_moments_μB": {"Pu": 5.48}, "spin_polarisation_at_fermi_level_percent": 87, "with_spin_orbit": {"sizes_of_spin_moments_μB": {"Y": 0.18, "Pu": 5.3}, "net_spin_moment_μB_per_formula_unit": 12.57}, "without_it_on_the_same_k_points": {"sizes_of_spin_moments_μB": {"Y": 0.03, "Pu": 5.48}, "net_spin_moment_μB_per_formula_unit": 12.4}, "list_of_orders": [{"order": "parallel spins", "energy_meV_per_magnetic_atom": 0}, {"order": "spins opposed in none of the Pu–Pu pairs at 3.68 Å, all at 7.60 Å and none at 8.01 Å", "energy_meV_per_magnetic_atom": 1.8}, {"order": "spins opposed in none of the Pu–Pu pairs at 3.68 Å, all at 7.60 Å and all at 8.01 Å", "energy_meV_per_magnetic_atom": 5.2}, {"order": "spins opposed in none of the Pu–Pu pairs at 3.68 Å, none at 7.60 Å and all at 8.01 Å", "energy_meV_per_magnetic_atom": 6.8}, {"order": "spins opposed in all of the Pu–Pu pairs at 3.68 Å, all at 7.60 Å and none at 8.01 Å", "energy_meV_per_magnetic_atom": 210}]}, "ground_state": {"method": "r²SCAN+rVV10", "program": "dft", "energy_above_hull_meV_per_atom": 29}, "notes_on_the_results": {"notes": ["By their coarse meshes of k-points, the list's energies can be several meV off.", "The magnetic order is undecided, since the lowest states are too close to rank with confidence. One of them has opposed spins and no net moment, and the values are for another.", "This is the lowest state found from 14 collinear starts. The list's distances and energies, per Pu, are from rougher runs with fewer k-points, on the structure relaxed from parallel spins. With the two compared states relaxed and with the full k-points, the best other state lies 1.7 meV per Pu higher. The list leaves out further states, from +106 up."]}}